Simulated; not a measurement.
{"formula": "NdTa3O9", "space_group": "P2_1/m", "property": "large polarons", "method": {"name": "r²SCAN, by Fröhlich's model and Feynman's solution of it, from the band masses, the Born charges and the vibrations at Γ", "program": "our DFT code", "known_error": "In our tests on six simple semiconductors and halides, the electrons' coupling lay within 20% of the value that follows from measurements in five (listed by Devreese, arXiv:cond-mat/0004497) and was half of it in CuCl (whose measured phonon we took from memory), and holes, edges of d or f bands and compounds of Pb, Bi or Po weren't tested; none of those tests used our PAW files with 4f in the core."}, "notes": ["The values leave out spin–orbit coupling.", "The remaining notes are on the crystal's structure and ground state.", "Nd is calculated as trivalent, with its 4f electrons held in the core, so their moment and levels are left out. Its PAW file is pslibrary's, regenerated with an added f projector that was set by agreement with VASP.", "The gap in r²SCAN is usually too narrow, but the 4f levels that are left out, above all Pr's and Tb's, can really lie inside a wide gap, and make the real one narrower still.", "The ground state's values with spin–orbit coupling are our DFT code's without it, plus the changes that VASP finds in r²SCAN, since our DFT code can't add it with our PAW files that hold 4f electrons in the core."], "caution": "The crystal's structure or ground state is in some doubt; see the notes after the results.", "values": {"electron_frohlich_coupling": null, "electron_polaron_binding_meV": null, "electron_polaron_mass_m_e": null, "hole_frohlich_coupling": null, "hole_polaron_binding_meV": null, "hole_polaron_mass_m_e": null, "mean_longitudinal_polar_phonon_meV": null}, "structure": {"cell": {"a": 5.404, "b": 7.546, "c": 8.217, "beta": 92.43}, "sites": [["Nd", "2e", 0.0333, 0.25, 0.4341], ["Ta", "2a", 0, 0, 0], ["Ta", "4f", 0.4739, 0.0073, 0.6992], ["O", "2e", 0.0866, 0.25, 0.9842], ["O", "2e", 0.3523, 0.25, 0.6608], ["O", "2e", 0.441, 0.25, 0.3116], ["O", "4f", 0.1544, 0.5558, 0.7869], ["O", "4f", 0.2662, 0.5377, 0.467], ["O", "4f", 0.3179, 0.5495, 0.1217]], "relaxed_in": "r²SCAN", "starting_structure": "a measured one from the Crystallography Open Database"}, "ground_state": {"method": "r²SCAN", "program": "our DFT code", "energy_above_hull_meV_per_atom": 0, "magnetic_order_without_4f_moments": "none"}, "notes_on_the_results": {"notes": ["A vibration at Γ is imaginary, at 55i cm⁻¹, so the crystal would distort. That vibration's kinetic energy is 90% Ta. The model can't be solved with that vibration. ε∞, which doesn't depend on the vibrations, is 4.86.", "The remaining notes are on the crystal's structure and ground state.", "Learned potentials relaxed some other structures of this formula and put them higher, and DFT didn't calculate them, so one may still be lower."]}, "run_times": {"this_property": ["Our DFT code, r²SCAN DFPT Γ-point phonons, permittivity and Born charges with their ground state (26 atoms, 24 k-points, 96-point k-mesh for the field's response in a reduced basis): 14 min on 16 vCPUs (AMD EPYC).", "Our DFT code, r²SCAN single point with band energies, 2 runs (26 atoms, 24 k-points): 19 s (bands at 105 k-points) and 49 s (bands at 392 k-points) on 16 vCPUs (AMD EPYC).", "Our DFT code, r²SCAN single point with band energies, 6 runs (26 atoms, 24 k-points): from 17 s to 22 s (both of those: bands at 15 k-points) on 4 vCPUs (AMD EPYC), summing to 1.9 min.", "Together these used 4.3 vCPU-hours."]}}